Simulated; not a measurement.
{"formula": "Sr2GeSe4", "space_group": "P2_1", "property": "effective masses", "method": {"name": "r²SCAN+rVV10 without spin–orbit coupling or phonons, as the bare bands' conductivity masses, averaged over each edge's carriers at 300 K", "program": "The DFT code and BoltzTraP2 26.3.1", "known_error": "In our tests against HSE06 with spin–orbit coupling, r²SCAN's mean masses were 8% off for the electrons of 12 semiconductors and 13% off for the holes of nine, which were mostly too light."}, "notes": ["A carrier's mass is the harmonic mean over directions.", "The distance to the next band is the least at one k-point, among the states within 0.1 eV of the edge.", "Coordinates of k are in the reciprocal axes of the conventional cell.", "The remaining notes are on the crystal's structure and ground state.", "The gap in r²SCAN+rVV10 is typically 20 to 30% too narrow, by our tests."], "values": {"electron_mass_mₑ": 0.86, "electron_masses_by_direction_mₑ": {"at 2° from c": 0.54, "along b": 0.66, "at 2° from the normal to the bc plane": 8.8}, "electron_density_of_states_mass_mₑ": 1.6, "effective_density_of_conduction_states_at_300_K_per_cm3": 5e+19, "conduction_bottom_at": "zone-boundary point k = (0.5, 0, 0)", "distance_to_the_next_conduction_band_eV": 0.02, "hole_mass_mₑ": 0.86, "hole_masses_by_direction_mₑ": {"along b": 0.34, "at 3° from the normal to the bc plane": 2.8, "at 3° from c": 5.2}, "hole_density_of_states_mass_mₑ": 1.5, "effective_density_of_valence_states_at_300_K_per_cm3": 4.7e+19, "valence_top_at": "Γ", "distance_to_the_next_valence_band_eV": 0.11}, "structure": {"cell": {"a": 6.966, "b": 7.119, "c": 8.424, "beta": 107.99}, "sites": [["Sr", "2a", 0.2237, 0, 0.0549], ["Sr", "2a", 0.2555, 0.0113, 0.5646], ["Ge", "2a", 0.2275, 0.4688, 0.8034], ["Se", "2a", 0.0204, 0.7307, 0.2648], ["Se", "2a", 0.0243, 0.739, 0.7488], ["Se", "2a", 0.4112, 0.4251, 0.0855], ["Se", "2a", 0.4198, 0.4398, 0.6189]], "relaxed_in": "r²SCAN+rVV10", "starting_structure": "a calculated one from the Open Quantum Materials Database"}, "ground_state": {"method": "r²SCAN+rVV10", "program": "dft", "energy_above_hull_meV_per_atom": 7, "magnetic_order": "none"}, "notes_on_the_results": {"notes": ["The conduction band comes within 0.02 eV of its bottom at Γ too.", "The remaining notes are on the crystal's structure and ground state.", "The crystal lies 7 meV per atom above another structure of this formula, a measured one (COD 1536638) in space group Ama2."]}, "run_times": {"this_property": ["r²SCAN+rVV10 single point with band energies, 6 runs (14 atoms, 24 k-points): from 13 s (bands at 48 k-points) to 44 s (bands at 320 k-points) on 16 vCPUs (AMD EPYC), summing to 3.2 min.", "BoltzTraP2, band interpolation and Boltzmann transport (14 atoms, 6 bands, 636 irreducible k-points): 39 s on 4 vCPUs (AMD EPYC).", "Together these used 55 vCPU-minutes."]}}